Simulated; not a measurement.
{"material": "amorphous SiO₂/largely crystalline HfO₂ with an oxide layer of 75% Gd and 25% B", "family": "dipole layers between amorphous silica and largely crystalline hafnia", "design": {"dopant": "B", "codopant": "Gd", "share": 75}, "added_cations_1e14_per_cm2": {"B": 1.81, "Gd": 5.44}, "method": "Learned potentials made this structure. NEP89 quenched the two films, and PET-MAD relaxed them, and then, with every mass set to 25 u, melted the middle of the stack at 5000 K, held it at 3200 K for 4.5 ps, cooled it to 1400 K in 9 ps and then to 100 K, and relaxed it. r²SCAN in VASP at 420 eV (PAW, Γ point, dipole correction) then relaxed it for up to 12 steps, towards 0.12 eV/Å. Atoms tagged 0 stayed where the potentials put them, and those tagged 2 moved as one body. A threshold shift is the vacuum step of a blank, which is the same stack with a layer of HfO₂, less this stack's. The learned potential is poor for open 4f shells, so it melted Y in place of Gd, and only the DFT relaxation tells the two apart. There Gd is trivalent, with its 4f electrons held in the core, so their levels are left out of the gap. Our DFT code has no PAW file of Eu, Gd or Yb with 4f in the core, so VASP calculated these cells. The undoped ones are our DFT code's.", "check_against_measurements": "This method missed its check: for six elements, differences between mean shifts were 0.32 V off, where 0.25 was allowed and predicting no change gives 0.44. That supports a large change's direction, and not its size. The other quantities are unchecked. No measured shift was compared for B. Measured with Gd alone, in other stacks: about −0.35 V from a cap of unknown dose, though +0.11 V without the gate's silicon overlayer (Caraveo-Frescas et al., Applied Physics Letters, 2012).", "limits": "There is no silicon channel, gate metal or fixed charge, and the layer was put at the interface by hand. The potentials have no explicit long-range electrostatics. PET-MAD's energies favour large dipoles more than r²SCAN's do, so it probably exaggerates differences between layers. The slab's free faces can set its gap. The melt's height is fixed by an assumed volume for each oxide, which the added thickness mostly repeats.", "note": "This is one small glass. Its step scatters from glass to glass by 0.6 to 1.2 V, depending on the layer, so only the mean of many is a prediction. A state's shares are of its weight inside VASP's PAW spheres, and another division would give other shares.", "zero_of_the_shifts": "The blank only adds HfO₂ to HfO₂, which should shift nothing, yet its vacuum step lies 0.26 ± 0.05 V from that of the stack with no layer, for an unknown cause. So the zero of these shifts is unsure by about that much, and those from the blank were mostly more negative than the measured ones.", "threshold_shift_of_all_cells_V": {"mean": -0.361, "standard_error": 0.087, "cells": 128, "mean_from_the_stack_with_no_layer": -0.096}, "r2SCAN": {"vacuum_step_hafnia_less_silica_eV": -0.331, "slab_gap_eV": 4.181, "highest_filled_state_shares": {"O": 0.91, "Si": 0.0, "Hf": 0.09, "Gd": 0.01, "B": 0.0}, "lowest_empty_state_shares": {"O": 0.25, "Si": 0.07, "Hf": 0.26, "Gd": 0.42, "B": 0.0}, "threshold_shift_V": -1.597, "largest_force_left_eV_per_angstrom": 0.124, "dopants": {"B": {"effective_coordination_number": 2.94, "oxygen_bond_angstrom": 1.386, "share_of_its_oxygens_on_Si": 0.0, "share_of_its_oxygens_on_Hf": 0.83}, "Gd": {"effective_coordination_number": 5.14, "oxygen_bond_angstrom": 2.311, "share_of_its_oxygens_on_Si": 0.23, "share_of_its_oxygens_on_Hf": 0.81}}, "Si_O_Si_bridges": 44, "oxygens_on_one_Si": 8, "O_O_bonds": 0}, "structure_from_the_learned_potentials": {"cell_angstrom": [10.5, 10.5, 29.0], "elements": "O O O O Si O O Si Si Si O O Si O O O O Si Si O O O O O Si Si O Si O O O O O Si Si Si O Si Si Si Si O O O O O O Si O O O O O O O O O O Si Si Si O O Si O O Si O O O Si O O O O O Hf O O Hf O O O O Hf O O O O O O O Hf O Hf O Hf O O Hf O O Hf Hf Hf Hf O Hf Hf O O Hf O O Hf O O O O O O Hf Hf O Hf O O O O O Hf Hf Hf O O Hf O Hf O O Hf O O O O O Gd Gd Gd B O Gd O B O Gd O O Gd O O O O O", "tags": "10110100000110001001000101100101011111111000110110010101111011101001000121111222212212211111221112221112111221121212212121112112121222221221122211111111111111111111", "positions_angstrom": [[1.589, 5.595, 10.66], [8.428, 9.501, 7.331], [1.191, 2.657, 9.569], [5.182, 6.474, 12.495], [6.46, 1.243, 5.854], [7.51, 5.952, 11.304], [7.334, 5.438, 5.571], [0.918, 10.482, 6.368], [5.293, 10.36, 8.099], [8.407, 6.592, 6.03], [3.147, 2.494, 5.937], [2.342, 3.879, 15.805], [8.614, 9.324, 10.455], [2.041, 4.934, 5.908], [6.105, 4.55, 7.821], [6.341, 0.931, 7.447], [5.21, 10.374, 9.688], [0.314, 2.493, 8.181], [7.405, 8.448, 8.026], [1.299, 9.32, 12.512], [0.814, 1.424, 7.091], [8.409, 8.034, 5.199], [5.873, 8.886, 7.638], [5.118, 5.358, 9.982], [0.693, 5.272, 6.775], [5.228, 10.33, 11.303], [1.933, 10.376, 9.983], [3.574, 0.929, 5.982], [9.287, 2.164, 8.574], [5.007, 2.793, 9.75], [3.861, 0.274, 7.458], [3.738, 9.969, 11.84], [2.281, 0.068, 5.47], [1.001, 9.349, 9.185], [1.742, 9.619, 16.735], [1.048, 5.287, 12.158], [5.813, 3.98, 12.042], [0.862, 6.5, 9.539], [8.687, 1.787, 10.084], [8.958, 6.663, 11.278], [2.174, 10.328, 11.625], [7.872, 6.982, 7.522], [10.147, 10.115, 5.42], [5.003, 0.852, 5.184], [8.914, 8.267, 11.695], [0.468, 9.885, 17.751], [0.218, 3.897, 7.44], [5.998, 2.681, 11.053], [1.889, 1.405, 11.94], [9.927, 5.966, 6.004], [1.153, 6.205, 8.003], [7.641, 5.549, 15.227], [7.592, 0.254, 5.194], [1.336, 8.287, 15.925], [3.555, 4.084, 7.948], [8.023, 0.332, 10.458], [1.929, 5.9, 13.372], [7.497, 2.812, 10.442], [0.896, 2.41, 11.172], [6.264, 4.364, 6.189], [5.904, 5.527, 11.414], [1.516, 7.939, 9.743], [9.997, 9.569, 9.691], [4.898, 4.13, 8.862], [9.862, 1.906, 11.187], [6.743, 2.852, 5.74], [3.355, 4.049, 6.322], [0.932, 3.696, 12.17], [0.94, 9.397, 7.572], [4.732, 4.597, 5.634], [8.635, 9.6, 5.721], [7.563, 8.441, 9.613], [4.601, 9.569, 22.0], [4.559, 6.979, 14.969], [2.477, 5.53, 17.992], [6.156, 7.887, 19.893], [1.456, 5.915, 19.64], [7.37, 0.823, 23.76], [2.072, 9.567, 21.794], [0.83, 2.57, 23.382], [7.37, 7.825, 23.772], [9.586, 3.204, 16.852], [7.37, 4.318, 23.766], [4.927, 4.323, 23.809], [6.102, 6.724, 16.418], [4.926, 7.817, 23.811], [4.606, 2.572, 21.995], [8.678, 7.757, 20.079], [8.356, 9.805, 17.876], [7.238, 2.023, 17.917], [3.874, 2.685, 18.179], [2.916, 9.444, 17.898], [6.075, 2.57, 23.389], [9.848, 9.569, 22.003], [3.056, 2.015, 16.357], [7.69, 6.58, 17.743], [4.718, 8.576, 18.709], [4.928, 0.822, 23.811], [7.321, 6.078, 21.811], [6.074, 9.569, 23.392], [5.978, 4.462, 19.387], [1.419, 2.181, 17.702], [5.547, 8.26, 13.618], [0.825, 6.07, 23.385], [2.223, 2.408, 19.656], [1.778, 9.598, 19.708], [3.318, 0.745, 20.187], [3.487, 7.82, 22.28], [6.07, 6.071, 23.392], [0.786, 3.95, 19.388], [3.242, 4.328, 20.158], [8.734, 7.821, 22.293], [3.316, 8.056, 20.123], [7.32, 9.571, 21.807], [7.4, 5.974, 19.688], [4.604, 6.072, 21.992], [10.182, 4.324, 23.813], [4.791, 0.789, 16.346], [2.123, 7.823, 23.758], [5.862, 10.406, 18.991], [9.85, 6.073, 21.999], [4.302, 4.698, 18.3], [7.528, 9.42, 19.753], [0.757, 0.889, 19.887], [3.49, 4.321, 22.277], [8.33, 0.812, 20.16], [8.544, 4.499, 20.207], [2.077, 2.572, 21.794], [4.835, 6.671, 17.988], [2.123, 4.317, 23.751], [6.698, 0.214, 16.909], [3.492, 0.82, 22.277], [8.738, 4.322, 22.292], [10.183, 0.821, 23.811], [9.853, 2.574, 21.999], [0.828, 9.567, 23.384], [0.783, 7.847, 19.475], [8.74, 0.821, 22.289], [2.123, 0.818, 23.748], [10.497, 5.863, 17.988], [0.762, 4.154, 17.292], [2.074, 6.076, 21.798], [10.181, 7.818, 23.816], [7.325, 2.576, 21.805], [5.266, 4.644, 16.35], [2.063, 0.37, 15.796], [9.757, 7.808, 17.669], [0.71, 7.819, 13.917], [6.344, 2.238, 19.825], [8.202, 6.761, 14.93], [5.661, 1.32, 11.812], [9.724, 1.259, 18.348], [5.024, 10.076, 14.313], [4.678, 0.746, 14.914], [5.908, 8.732, 16.906], [7.55, 3.32, 16.156], [7.442, 1.302, 15.465], [6.146, 9.167, 11.924], [3.824, 5.011, 14.526], [7.197, 7.742, 14.618], [9.75, 6.459, 9.866], [9.459, 7.193, 15.159], [4.074, 1.91, 14.494], [10.077, 6.081, 12.382]]}, "structure_after_r2SCAN": {"cell_angstrom": [10.5, 10.5, 29.0], "elements": "O O O O Si O O Si Si Si O O Si O O O O Si Si O O O O O Si Si O Si O O O O O Si Si Si O Si Si Si Si O O O O O O Si O O O O O O O O O O Si Si Si O O Si O O Si O O O Si O O O O O Hf O O Hf O O O O Hf O O O O O O O Hf O Hf O Hf O O Hf O O Hf Hf Hf Hf O Hf Hf O O Hf O O Hf O O O O O O Hf Hf O Hf O O O O O Hf Hf Hf O O Hf O Hf O O Hf O O O O O Gd Gd Gd B O Gd O B O Gd O O Gd O O O O O", "tags": "10110100000110001001000101100101011111111000110110010101111011101001000121111222212212211111221112221112111221121212212121112112121222221221122211111111111111111111", "positions_angstrom": [[1.527, 5.56, 10.619], [8.428, 9.501, 7.331], [1.199, 2.664, 9.555], [5.128, 6.578, 12.398], [6.46, 1.243, 5.854], [7.464, 5.989, 11.222], [7.334, 5.438, 5.571], [0.918, 10.482, 6.368], [5.293, 10.36, 8.099], [8.407, 6.592, 6.03], [3.147, 2.494, 5.937], [2.255, 4.05, 15.606], [8.617, 9.345, 10.471], [2.041, 4.934, 5.908], [6.105, 4.55, 7.821], [6.341, 0.931, 7.447], [5.239, 10.416, 9.676], [0.314, 2.493, 8.181], [7.405, 8.448, 8.026], [1.308, 9.368, 12.402], [0.814, 1.424, 7.091], [8.409, 8.034, 5.199], [5.873, 8.886, 7.638], [5.068, 5.38, 9.947], [0.693, 5.272, 6.775], [5.282, 10.378, 11.283], [1.984, 10.386, 9.913], [3.574, 0.929, 5.982], [9.287, 2.164, 8.574], [5.037, 2.804, 9.748], [3.861, 0.274, 7.458], [3.786, 9.932, 11.783], [2.281, 0.068, 5.47], [0.999, 9.358, 9.185], [1.627, 9.844, 16.527], [0.99, 5.274, 12.122], [5.798, 4.055, 12.019], [0.834, 6.512, 9.524], [8.697, 1.8, 10.094], [8.921, 6.662, 11.225], [2.23, 10.348, 11.551], [7.872, 6.982, 7.522], [10.147, 10.115, 5.42], [5.003, 0.852, 5.184], [8.943, 8.26, 11.688], [0.364, 10.118, 17.549], [0.218, 3.897, 7.44], [6.016, 2.734, 11.062], [1.968, 1.422, 11.873], [9.927, 5.966, 6.004], [1.153, 6.205, 8.003], [7.468, 5.731, 14.956], [7.592, 0.254, 5.194], [1.202, 8.485, 15.767], [3.555, 4.084, 7.948], [8.024, 0.352, 10.463], [1.865, 5.966, 13.285], [7.525, 2.845, 10.471], [0.924, 2.41, 11.159], [6.264, 4.364, 6.189], [5.862, 5.601, 11.367], [1.496, 7.944, 9.75], [10.004, 9.612, 9.704], [4.898, 4.13, 8.862], [9.892, 1.899, 11.179], [6.743, 2.852, 5.74], [3.355, 4.049, 6.322], [0.957, 3.681, 12.174], [0.94, 9.397, 7.572], [4.732, 4.597, 5.634], [8.635, 9.6, 5.721], [7.587, 8.455, 9.607], [4.478, 9.81, 21.751], [4.414, 7.127, 14.791], [2.334, 5.718, 17.77], [6.044, 8.109, 19.64], [1.308, 6.103, 19.417], [7.247, 1.064, 23.511], [1.95, 9.808, 21.545], [0.707, 2.81, 23.133], [7.247, 8.066, 23.522], [9.49, 3.411, 16.612], [7.247, 4.559, 23.517], [4.804, 4.564, 23.559], [5.959, 6.901, 16.236], [4.804, 8.058, 23.562], [4.483, 2.812, 21.746], [8.552, 7.995, 19.823], [8.215, 10.013, 17.638], [7.12, 2.196, 17.65], [3.778, 2.9, 17.985], [2.806, 9.668, 17.679], [5.952, 2.811, 23.14], [9.726, 9.81, 21.754], [2.951, 2.217, 16.186], [7.55, 6.765, 17.506], [4.596, 8.791, 18.479], [4.805, 1.063, 23.562], [7.198, 6.319, 21.562], [5.951, 9.81, 23.143], [5.846, 4.692, 19.165], [1.331, 2.399, 17.483], [5.362, 8.439, 13.526], [0.702, 6.311, 23.136], [2.106, 2.619, 19.442], [1.659, 9.81, 19.487], [3.225, 0.986, 19.95], [3.364, 8.06, 22.031], [5.947, 6.311, 23.143], [0.662, 4.136, 19.16], [3.111, 4.573, 19.923], [8.611, 8.062, 22.044], [3.213, 8.329, 19.898], [7.197, 9.812, 21.558], [7.254, 6.195, 19.461], [4.481, 6.312, 21.743], [10.06, 4.564, 23.564], [4.686, 1.034, 16.162], [2.001, 8.064, 23.509], [5.74, 10.595, 18.728], [9.727, 6.314, 21.75], [4.167, 4.916, 18.097], [7.399, 9.646, 19.517], [0.668, 1.111, 19.667], [3.367, 4.562, 22.028], [8.2, 1.032, 19.922], [8.421, 4.752, 19.968], [1.954, 2.813, 21.545], [4.686, 6.876, 17.79], [2.001, 4.557, 23.502], [6.578, 0.383, 16.661], [3.369, 1.061, 22.028], [8.615, 4.563, 22.042], [10.06, 1.062, 23.562], [9.73, 2.814, 21.75], [0.706, 9.808, 23.135], [0.688, 8.052, 19.256], [8.618, 1.062, 22.04], [2.0, 1.058, 23.499], [10.375, 6.043, 17.793], [0.662, 4.36, 17.08], [1.951, 6.317, 21.549], [10.058, 8.059, 23.566], [7.203, 2.816, 21.556], [5.16, 4.832, 16.178], [1.973, 0.577, 15.568], [9.637, 8.021, 17.471], [0.612, 7.884, 13.789], [6.168, 2.433, 19.572], [8.032, 6.952, 14.724], [5.669, 1.37, 11.807], [9.594, 1.492, 18.111], [4.955, 10.317, 14.15], [4.622, 1.012, 14.725], [5.745, 8.918, 16.663], [7.444, 3.491, 15.893], [7.304, 1.445, 15.197], [6.217, 9.225, 11.882], [3.827, 5.043, 14.293], [7.028, 7.946, 14.472], [9.718, 6.489, 9.813], [9.293, 7.372, 14.967], [4.053, 2.21, 14.315], [9.993, 5.998, 12.314]]}, "run_times": ["melt and quench of 2 cells with the learned potential PET-MAD, 64 runs (164 atoms): 2,567 to 9,556 s each on 4 vCPUs (AMD EPYC, Intel Xeon).", "r²SCAN relaxation in VASP, 128 runs (164 atoms): 756 to 5,720 s each on 16 vCPUs (AMD EPYC, Intel Xeon).", "HSE06 single point in VASP, 4 runs (164 atoms): 1,456 to 2,248 s each on 16 vCPUs (AMD EPYC, Intel Xeon)."]}